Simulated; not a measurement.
{"material": "NbPtSi on AlGaSb₂(001)", "family": "metallic compounds on III–V and II–VI semiconductors", "design": {"semiconductor": "AlGaSb2", "face": "(001)", "contact": "NbPtSi"}, "name": "NbPtSi on AlGaSb₂(001)", "semiconductor": "AlGaSb2", "semiconductor_face": "(001)", "contact": "NbPtSi", "contact_structure": "relaxed from COD 1522281", "contact_space_group": "Pnma", "spin": "none, so any magnetic order is left out", "terminating_element": null, "segregated_element": null, "method": "Periodic cells of alternating semiconductor and contact, each with two interfaces and its own orientation of the contact, which takes the strain. The learned potential PET-MAD chose each cell's endings and arrangement. Our DFT code then relaxed all but the semiconductor's middle in r²SCAN (PAW, 480 eV). A barrier joins r²SCAN's Fermi level to the bulk's HSE06 band edges through the electrostatic potential in that middle, with spin–orbit coupling in the valence edge. It and the interface energy are means of the cell's two interfaces. The interface energy is against the bulk semiconductor and the strained contact, whose strain energy is the learned potential's, at the chemical potentials given, which are in the middle of any range that is left free, and against the pure element for any added atoms. That with no reservoir has each cell at the potentials that favour it least, of those that the two crystals allow with the difference between the two mixed elements held as given. A relaxation has settled once its forces are under 0.12 eV/Å and the next step promises under 0.03 eV, or once they are under 0.35 eV/Å and two steps have gained under 0.03 eV.", "check_against_measurements": {"summary": "This method failed its comparison with measurements on such contacts. Against 47 published barriers of cleanly laid contacts on III–V crystals, nearly all pure metals and two on an antimony-covered face, it was 0.30 eV off (root mean square), and 0.19 eV too low on average. The difference between two contacts on one crystal was 0.22 eV off, which is worse than the 0.17 eV of predicting none, though the difference between two semiconductors under one metal did beat that. These compounds, the ordered alloys and interface energies are unchecked. So these values are this method's, and aren't known to be a real contact's.", "properties": {}}, "notes": ["every interface is clean and at 0 K; the search lets the outer 3 to 4 Å of each crystal mix, which for a reactive metal can take up most or all of the contact, as that may be only 11 Å thick", "the search is short and can miss the lowest arrangement, and the barriers have no image lowering or band bending", "the k-mesh is shifted to leave out the zone's centre, so states at a band's very edge aren't sampled; a negative barrier means that the Fermi level lies in the band, and its size is rough", "VASP supplied the band edges' small steps from the k-mesh to the true extrema, and the spin–orbit shift", "the two mixed elements' chemical potentials differ as the energies of formation of AlSb and GaSb do, or as nearly as the contact allows", "AlGaSb₂ is an ordered crystal, which stands for the alloy with equal parts", "a parent compound's calculated gap is 0.2 to 0.4 eV too narrow, so this crystal's is probably narrower than the real alloy's"], "caution": "Some of these results are doubtful; see the notes after them.", "electron_barrier_eV": 0.55, "hole_barrier_eV": 0.29, "hse06_band_gap_eV": 0.85, "interface_energy_J_per_m2": 1.07, "interface_energy_with_no_reservoir_J_per_m2": 2.07, "values_are": "means over the cells", "cells_without_a_result": 0, "barrier_standard_error_eV": 0.08, "barrier_standard_error_is": "from the 0.14 eV by which such a contact's cells usually scatter", "chemical_potentials_against_the_elements_eV": {"Al": -0.3, "Ga": -0.23, "Sb": -0.23, "Nb": -0.86, "Pt": -0.86, "Si": -0.86}, "cells": [{"contact_face": "(011)", "contact_strains_percent": [4.9, 1.1], "area_angstrom2": 114.0, "formula": "Al30Ga24Nb24Pt32Sb48Si29", "electron_barrier_eV": 0.53, "hole_barrier_eV": 0.32, "interface_energy_J_per_m2": 1.1, "k_mesh": [4, 2, 1], "largest_force_eV_per_angstrom": 0.07, "relaxation_settled": true, "thickest_mixed_layer_angstrom": 1.0, "contact_atoms": 85, "contact_atoms_over_3.6_angstrom_from_the_semiconductors": 40, "structure_from_the_learned_potential": {"lattice_angstrom": [[8.716, 0.0, 0.0], [0.0, 13.075, 0.0], [-2.865, -5.74, 37.354]], "species": ["Nb", "Nb", "Nb", "Nb", "Nb", "Nb", "Nb", "Nb", "Pt", "Pt", "Pt", "Pt", "Si", "Si", "Si", "Si", "Si", "Si", "Al", "Si", "Pt", "Pt", "Pt", "Pt", "Al", "Al", "Al", "Al", "Al", "Sb", "Sb", "Sb", "Sb", "Sb", "Sb", "Ga", "Ga", "Ga", "Ga", "Ga", "Ga", "Sb", "Sb", "Sb", "Sb", "Sb", "Sb", "Al", "Al", "Al", "Al", "Al", "Al", "Sb", "Sb", "Sb", "Sb", "Sb", "Sb", "Ga", "Ga", "Ga", "Ga", "Ga", "Ga", "Sb", "Sb", "Sb", "Sb", "Sb", "Sb", "Al", "Al", "Al", "Al", "Al", "Al", "Sb", "Sb", "Sb", "Sb", "Sb", "Sb", "Ga", "Ga", "Ga", "Ga", "Ga", "Ga", "Sb", "Sb", "Sb", "Sb", "Sb", "Sb", "Al", "Al", "Al", "Al", "Al", "Al", "Sb", "Sb", "Sb", "Sb", "Sb", "Sb", "Ga", "Ga", "Ga", "Ga", "Ga", "Ga", "Sb", "Sb", "Sb", "Sb", "Sb", "Sb", "Al", "Al", "Al", "Al", "Pt", "Pt", "Si", "Pt", "Si", "Si", "Pt", "Si", "Al", "Al", "Pt", "Si", "Pt", "Si", "Pt", "Pt", "Nb", "Nb", "Nb", "Nb", "Nb", "Nb", "Nb", "Nb", "Pt", "Pt", "Pt", "Pt", "Si", "Si", "Si", "Si", "Si", "Si", "Si", "Si", "Pt", "Pt", "Pt", "Pt", "Nb", "Nb", "Nb", "Nb", "Nb", "Nb", "Nb", "Nb", "Pt", "Pt", "Pt", "Pt", "Si", "Si", "Si", "Si", "Si", "Si", "Si", "Si", "Pt", "Pt", "Pt", "Pt"], "cartesian_positions_angstrom": [[0.028, 12.474, -14.286], [0.013, 5.987, -14.255], [4.416, 8.942, -14.249], [4.368, 2.388, -14.204], [7.471, 2.737, -13.675], [3.187, 12.149, -13.735], [7.574, 9.284, -13.709], [3.174, 5.618, -13.591], [1.457, 1.589, -12.872], [5.899, 6.839, -12.825], [1.6, 8.126, -12.806], [5.98, 0.419, -12.613], [5.606, 11.064, -12.791], [5.443, 4.353, -12.594], [1.124, 4.088, -12.59], [1.259, 10.544, -12.624], [3.752, 0.9, -11.989], [8.286, 0.612, -11.845], [8.215, 7.255, -11.788], [3.783, 7.556, -11.813], [7.688, 4.772, -11.743], [7.847, 11.355, -11.733], [3.646, 9.994, -11.731], [3.318, 3.396, -11.622], [6.08, 9.067, -11.364], [6.648, 2.517, -10.939], [2.583, 5.63, -10.665], [2.592, 11.95, -10.518], [2.006, 1.63, -10.325], [0.258, 6.256, -9.402], [0.267, 10.997, -9.338], [4.513, 2.453, -9.24], [4.844, 6.705, -9.281], [4.795, 10.731, -9.269], [8.547, 2.03, -9.0], [-0.035, -0.158, -7.591], [8.701, 4.305, -7.641], [8.769, 8.679, -7.846], [4.369, 0.026, -7.828], [4.37, 4.571, -7.674], [4.308, 8.7, -7.66], [6.537, 13.075, -6.152], [6.537, 4.358, -6.152], [6.537, 8.716, -6.152], [2.179, 0.0, -6.152], [2.179, 4.358, -6.152], [2.179, 8.716, -6.152], [6.537, 10.896, -4.608], [6.537, 2.179, -4.608], [6.537, 6.537, -4.608], [2.179, 10.896, -4.608], [2.179, 2.179, -4.608], [2.179, 6.537, -4.608], [0.0, 10.896, -3.064], [8.716, 2.179, -3.064], [8.716, 6.537, -3.064], [4.358, 10.896, -3.064], [4.358, 2.179, -3.064], [4.358, 6.537, -3.064], [0.0, 0.0, -1.532], [8.716, 4.358, -1.532], [8.716, 8.716, -1.532], [4.358, 0.0, -1.532], [4.358, 4.358, -1.532], [4.358, 8.716, -1.532], [6.537, 13.075, 0.0], [6.537, 4.358, 0.0], [6.537, 8.716, 0.0], [2.179, 0.0, 0.0], [2.179, 4.358, 0.0], [2.179, 8.716, 0.0], [6.537, 10.896, 1.544], [6.537, 2.179, 1.544], [6.537, 6.537, 1.544], [2.179, 10.896, 1.544], [2.179, 2.179, 1.544], [2.179, 6.537, 1.544], [0.0, 10.896, 3.088], [8.716, 2.179, 3.088], [8.716, 6.537, 3.088], [4.358, 10.896, 3.088], [4.358, 2.179, 3.088], [4.358, 6.537, 3.088], [0.0, 0.0, 4.62], [8.716, 4.358, 4.62], [8.716, 8.716, 4.62], [4.358, 0.0, 4.62], [4.358, 4.358, 4.62], [4.358, 8.716, 4.62], [6.537, 13.075, 6.152], [6.537, 4.358, 6.152], [6.537, 8.716, 6.152], [2.179, 0.0, 6.152], [2.179, 4.358, 6.152], [2.179, 8.716, 6.152], [6.556, 10.904, 7.713], [6.497, 2.163, 7.699], [6.44, 6.541, 7.68], [2.171, 10.902, 7.679], [2.145, 2.163, 7.688], [2.272, 6.55, 7.672], [0.008, 6.454, 9.015], [-0.034, 1.981, 9.231], [4.337, 11.01, 9.218], [4.305, 2.175, 9.265], [0.036, 10.862, 9.284], [4.353, 6.734, 9.388], [0.149, 4.272, 10.513], [0.108, 8.548, 10.621], [4.397, 4.406, 10.703], [4.201, 0.029, 10.907], [8.662, 12.953, 10.968], [4.319, 9.06, 11.02], [6.695, 4.405, 12.044], [2.196, 4.204, 12.258], [6.734, 8.829, 12.267], [1.834, 7.555, 12.373], [6.371, 12.963, 12.386], [2.047, 0.174, 12.627], [8.101, 6.456, 13.119], [3.474, 10.196, 13.17], [7.872, 3.24, 14.127], [8.06, 10.013, 14.291], [1.802, 2.353, 14.298], [1.789, 9.058, 14.601], [1.654, 11.533, 14.691], [6.445, 7.532, 14.702], [5.876, 5.184, 14.716], [5.936, 11.75, 14.749], [6.492, 1.062, 14.749], [1.748, 4.81, 14.767], [4.204, 1.861, 15.311], [4.178, 8.296, 15.402], [8.275, 5.435, 15.52], [-0.001, 1.436, 15.636], [3.902, 10.852, 15.575], [8.621, 7.981, 15.717], [8.258, 12.08, 15.767], [3.914, 4.35, 15.729], [2.163, 6.732, 16.641], [2.226, 0.225, 16.642], [6.605, 3.161, 16.624], [6.586, 9.699, 16.69], [1.123, 3.417, 17.074], [5.36, 12.982, 17.14], [5.402, 6.461, 17.157], [1.008, 10.0, 17.216], [8.148, 7.554, 18.001], [8.152, 1.013, 17.963], [3.776, 8.927, 17.847], [3.804, 2.357, 17.836], [3.41, 4.804, 18.056], [3.378, 11.346, 18.025], [7.792, 5.08, 17.998], [7.712, 11.636, 18.121], [1.704, 8.092, 18.895], [1.697, 1.552, 18.887], [5.996, 8.375, 18.88], [6.014, 1.829, 18.857], [1.249, 5.548, 19.052], [1.27, 12.112, 19.101], [5.648, 4.348, 19.056], [5.557, 10.897, 19.101], [4.018, 6.78, 19.774], [4.021, 0.273, 19.816], [8.39, 9.696, 19.846], [8.402, 3.136, 19.824], [7.213, 6.423, 20.44], [7.189, 12.949, 20.476], [2.862, 3.472, 20.395], [2.838, 10.049, 20.463], [1.297, 7.626, 21.217], [1.266, 1.058, 21.225], [5.574, 8.855, 21.188], [5.657, 2.333, 21.171], [5.237, 4.825, 21.36], [5.197, 11.37, 21.419], [0.854, 5.076, 21.364], [0.847, 11.643, 21.431], [3.495, 8.079, 22.275], [3.53, 1.576, 22.194], [7.847, 8.373, 22.155], [7.884, 1.832, 22.22], [3.116, 5.617, 22.241], [3.091, 12.178, 22.384], [7.471, 4.294, 22.34], [7.45, 10.859, 22.391]]}, "structure_relaxed_in_r2scan": {"lattice_angstrom": [[8.716, 0.0, 0.0], [0.0, 13.075, 0.0], [-3.004, -5.69, 37.365]], "species": ["Nb", "Nb", "Nb", "Nb", "Nb", "Nb", "Nb", "Nb", "Pt", "Pt", "Pt", "Pt", "Si", "Si", "Si", "Si", "Si", "Si", "Al", "Si", "Pt", "Pt", "Pt", "Pt", "Al", "Al", "Al", "Al", "Al", "Sb", "Sb", "Sb", "Sb", "Sb", "Sb", "Ga", "Ga", "Ga", "Ga", "Ga", "Ga", "Sb", "Sb", "Sb", "Sb", "Sb", "Sb", "Al", "Al", "Al", "Al", "Al", "Al", "Sb", "Sb", "Sb", "Sb", "Sb", "Sb", "Ga", "Ga", "Ga", "Ga", "Ga", "Ga", "Sb", "Sb", "Sb", "Sb", "Sb", "Sb", "Al", "Al", "Al", "Al", "Al", "Al", "Sb", "Sb", "Sb", "Sb", "Sb", "Sb", "Ga", "Ga", "Ga", "Ga", "Ga", "Ga", "Sb", "Sb", "Sb", "Sb", "Sb", "Sb", "Al", "Al", "Al", "Al", "Al", "Al", "Sb", "Sb", "Sb", "Sb", "Sb", "Sb", "Ga", "Ga", "Ga", "Ga", "Ga", "Ga", "Sb", "Sb", "Sb", "Sb", "Sb", "Sb", "Al", "Al", "Al", "Al", "Pt", "Pt", "Si", "Pt", "Si", "Si", "Pt", "Si", "Al", "Al", "Pt", "Si", "Pt", "Si", "Pt", "Pt", "Nb", "Nb", "Nb", "Nb", "Nb", "Nb", "Nb", "Nb", "Pt", "Pt", "Pt", "Pt", "Si", "Si", "Si", "Si", "Si", "Si", "Si", "Si", "Pt", "Pt", "Pt", "Pt", "Nb", "Nb", "Nb", "Nb", "Nb", "Nb", "Nb", "Nb", "Pt", "Pt", "Pt", "Pt", "Si", "Si", "Si", "Si", "Si", "Si", "Si", "Si", "Pt", "Pt", "Pt", "Pt"], "cartesian_positions_angstrom": [[0.115, 12.397, -14.294], [0.11, 5.918, -14.253], [4.496, 8.915, -14.259], [4.421, 2.375, -14.176], [7.469, 2.664, -13.708], [3.192, 12.12, -13.723], [7.553, 9.232, -13.726], [3.152, 5.581, -13.633], [1.466, 1.537, -12.868], [5.886, 6.781, -12.828], [1.597, 8.058, -12.786], [5.927, 0.411, -12.623], [5.609, 11.043, -12.774], [5.401, 4.322, -12.577], [1.106, 4.002, -12.612], [1.239, 10.458, -12.619], [3.708, 0.867, -11.944], [8.272, 0.477, -11.957], [8.216, 7.16, -11.807], [3.802, 7.564, -11.855], [7.642, 4.676, -11.841], [7.815, 11.247, -11.708], [3.648, 9.984, -11.737], [3.258, 3.429, -11.626], [6.054, 9.007, -11.364], [6.681, 2.424, -10.959], [2.536, 5.677, -10.708], [2.632, 11.945, -10.547], [1.978, 1.682, -10.319], [0.26, 6.357, -9.365], [0.291, 11.038, -9.341], [4.53, 2.439, -9.277], [4.776, 6.746, -9.282], [4.811, 10.751, -9.256], [8.53, 2.066, -8.971], [-0.028, -0.128, -7.58], [8.707, 4.35, -7.647], [8.778, 8.711, -7.827], [4.367, 0.036, -7.822], [4.385, 4.558, -7.694], [4.303, 8.739, -7.641], [6.537, 13.075, -6.152], [6.537, 4.358, -6.152], [6.537, 8.716, -6.152], [2.179, 0.0, -6.152], [2.179, 4.358, -6.152], [2.179, 8.716, -6.152], [6.537, 10.896, -4.608], [6.537, 2.179, -4.608], [6.537, 6.537, -4.608], [2.179, 10.896, -4.608], [2.179, 2.179, -4.608], [2.179, 6.537, -4.608], [0.0, 10.896, -3.064], [8.716, 2.179, -3.064], [8.716, 6.537, -3.064], [4.358, 10.896, -3.064], [4.358, 2.179, -3.064], [4.358, 6.537, -3.064], [0.0, 0.0, -1.532], [8.716, 4.358, -1.532], [8.716, 8.716, -1.532], [4.358, 0.0, -1.532], [4.358, 4.358, -1.532], [4.358, 8.716, -1.532], [6.537, 13.075, 0.0], [6.537, 4.358, 0.0], [6.537, 8.716, 0.0], [2.179, 0.0, 0.0], [2.179, 4.358, 0.0], [2.179, 8.716, 0.0], [6.537, 10.896, 1.544], [6.537, 2.179, 1.544], [6.537, 6.537, 1.544], [2.179, 10.896, 1.544], [2.179, 2.179, 1.544], [2.179, 6.537, 1.544], [0.0, 10.896, 3.088], [8.716, 2.179, 3.088], [8.716, 6.537, 3.088], [4.358, 10.896, 3.088], [4.358, 2.179, 3.088], [4.358, 6.537, 3.088], [0.0, 0.0, 4.62], [8.716, 4.358, 4.62], [8.716, 8.716, 4.62], [4.358, 0.0, 4.62], [4.358, 4.358, 4.62], [4.358, 8.716, 4.62], [6.537, 13.075, 6.152], [6.537, 4.358, 6.152], [6.537, 8.716, 6.152], [2.179, 0.0, 6.152], [2.179, 4.358, 6.152], [2.179, 8.716, 6.152], [6.574, 10.913, 7.72], [6.515, 2.163, 7.71], [6.465, 6.538, 7.707], [2.192, 10.907, 7.692], [2.153, 2.165, 7.696], [2.275, 6.546, 7.695], [0.026, 6.483, 9.079], [-0.019, 1.99, 9.26], [4.364, 11.011, 9.225], [4.315, 2.209, 9.27], [0.052, 10.885, 9.282], [4.363, 6.752, 9.401], [0.155, 4.284, 10.541], [0.179, 8.606, 10.654], [4.384, 4.434, 10.732], [4.19, 0.051, 10.884], [8.677, 12.956, 10.994], [4.321, 9.085, 11.054], [6.687, 4.393, 12.103], [2.191, 4.159, 12.3], [6.766, 8.861, 12.244], [1.875, 7.588, 12.388], [6.356, 12.97, 12.398], [2.084, 0.13, 12.652], [8.125, 6.49, 13.069], [3.448, 10.292, 13.133], [7.935, 3.226, 14.147], [8.102, 9.974, 14.3], [1.882, 2.306, 14.33], [1.86, 9.036, 14.636], [1.668, 11.476, 14.728], [6.51, 7.57, 14.704], [5.893, 5.251, 14.717], [5.945, 11.795, 14.746], [6.53, 1.094, 14.775], [1.79, 4.775, 14.773], [4.234, 1.854, 15.309], [4.238, 8.342, 15.374], [8.318, 5.434, 15.502], [0.038, 1.39, 15.612], [3.929, 10.891, 15.596], [8.682, 7.934, 15.704], [8.28, 12.065, 15.736], [3.953, 4.336, 15.728], [2.243, 6.748, 16.648], [2.274, 0.216, 16.664], [6.668, 3.151, 16.626], [6.66, 9.676, 16.691], [1.055, 3.392, 17.056], [5.334, 12.979, 17.135], [5.396, 6.473, 17.169], [0.986, 9.978, 17.224], [8.185, 7.531, 18.006], [8.156, 1.009, 17.964], [3.776, 8.928, 17.856], [3.81, 2.365, 17.854], [3.423, 4.784, 18.045], [3.361, 11.315, 18.048], [7.774, 5.096, 18.012], [7.703, 11.657, 18.096], [1.72, 8.04, 18.901], [1.71, 1.513, 18.884], [6.014, 8.4, 18.864], [6.021, 1.841, 18.864], [1.275, 5.495, 19.034], [1.225, 12.096, 19.113], [5.638, 4.333, 19.072], [5.575, 10.899, 19.1], [4.043, 6.776, 19.792], [4.012, 0.238, 19.811], [8.391, 9.692, 19.844], [8.419, 3.136, 19.834], [7.115, 6.432, 20.429], [7.121, 12.97, 20.475], [2.785, 3.455, 20.404], [2.772, 10.039, 20.464], [1.198, 7.654, 21.227], [1.202, 1.053, 21.233], [5.513, 8.855, 21.179], [5.57, 2.308, 21.179], [5.137, 4.783, 21.371], [5.111, 11.358, 21.405], [0.775, 5.14, 21.366], [0.762, 11.659, 21.435], [3.413, 8.052, 22.256], [3.454, 1.542, 22.211], [7.763, 8.39, 22.179], [7.816, 1.872, 22.239], [3.022, 5.625, 22.255], [3.015, 12.18, 22.369], [7.408, 4.299, 22.327], [7.364, 10.842, 22.371]]}}, {"contact_face": "(001)", "contact_strains_percent": [-3.2, -4.7], "area_angstrom2": 114.0, "formula": "Al25Ga25Nb40Pt52Sb48Si40", "electron_barrier_eV": 0.59, "hole_barrier_eV": 0.26, "interface_energy_J_per_m2": 1.08, "k_mesh": [4, 2, 1], "largest_force_eV_per_angstrom": 0.09, "relaxation_settled": true, "thickest_mixed_layer_angstrom": 0.0, "contact_atoms": 132, "contact_atoms_over_3.6_angstrom_from_the_semiconductors": 91, "structure_from_the_learned_potential": {"lattice_angstrom": [[4.358, 4.358, 0.0], [-13.075, 13.075, 0.0], [-2.843, -1.398, 41.705]], "species": ["Nb", "Nb", "Nb", "Nb", "Nb", "Nb", "Nb", "Nb", "Nb", "Nb", "Si", "Si", "Si", "Si", "Si", "Pt", "Pt", "Pt", "Pt", "Pt", "Pt", "Pt", "Pt", "Pt", "Pt", "Pt", "Al", "Al", "Al", "Al", "Al", "Al", "Al", "Sb", "Sb", "Sb", "Sb", "Sb", "Sb", "Ga", "Ga", "Ga", "Ga", "Ga", "Ga", "Sb", "Sb", "Sb", "Sb", "Sb", "Sb", "Al", "Al", "Al", "Al", "Al", "Al", "Sb", "Sb", "Sb", "Sb", "Sb", "Sb", "Ga", "Ga", "Ga", "Ga", "Ga", "Ga", "Sb", "Sb", "Sb", "Sb", "Sb", "Sb", "Al", "Al", "Al", "Al", "Al", "Al", "Sb", "Sb", "Sb", "Sb", "Sb", "Sb", "Ga", "Ga", "Ga", "Ga", "Ga", "Ga", "Sb", "Sb", "Sb", "Sb", "Sb", "Sb", "Al", "Al", "Al", "Al", "Al", "Al", "Sb", "Sb", "Sb", "Sb", "Sb", "Sb", "Ga", "Ga", "Ga", "Ga", "Sb", "Ga", "Sb", "Ga", "Sb", "Ga", "Sb", "Sb", "Sb", "Pt", "Pt", "Pt", "Pt", "Pt", "Pt", "Pt", "Pt", "Pt", "Pt", "Pt", "Si", "Si", "Si", "Si", "Si", "Nb", "Nb", "Nb", "Nb", "Nb", "Nb", "Nb", "Nb", "Nb", "Nb", "Si", "Si", "Si", "Si", "Si", "Pt", "Pt", "Pt", "Pt", "Pt", "Pt", "Pt", "Pt", "Pt", "Pt", "Si", "Si", "Si", "Si", "Si", "Nb", "Nb", "Nb", "Nb", "Nb", "Nb", "Nb", "Nb", "Nb", "Nb", "Si", "Si", "Si", "Si", "Si", "Pt", "Pt", "Pt", "Pt", "Pt", "Pt", "Pt", "Pt", "Pt", "Pt", "Si", "Si", "Si", "Si", "Si", "Nb", "Nb", "Nb", "Nb", "Nb", "Nb", "Nb", "Nb", "Nb", "Nb", "Si", "Si", "Si", "Si", "Si", "Pt", "Pt", "Pt", "Pt", "Pt", "Pt", "Pt", "Pt", "Pt", "Pt", "Si", "Si", "Si", "Si", "Si"], "cartesian_positions_angstrom": [[-12.312, 13.534, -14.974], [-1.892, 3.122, -14.939], [-7.163, 8.35, -14.861], [-9.724, 10.929, -14.873], [-4.457, 5.695, -14.846], [-2.228, 7.922, -13.75], [-10.121, 15.721, -13.822], [-4.857, 10.575, -13.699], [-7.572, 13.18, -13.742], [0.328, 5.289, -13.777], [-10.191, 13.074, -13.422], [-2.323, 5.203, -13.407], [-7.609, 10.527, -13.37], [0.354, 2.676, -13.384], [-4.729, 8.011, -13.078], [3.053, 5.391, -13.051], [-2.128, 10.637, -12.942], [-7.529, 15.805, -12.776], [0.333, 7.864, -12.744], [-4.949, 13.154, -12.658], [-6.541, 8.954, -11.988], [-3.762, 6.255, -11.879], [-11.718, 14.104, -11.878], [-1.274, 3.711, -11.885], [-9.016, 11.678, -11.773], [1.532, 3.782, -11.499], [-9.209, 14.219, -11.397], [-1.29, 6.352, -11.357], [-6.373, 11.493, -11.27], [-6.4, 14.421, -11.004], [1.569, 6.264, -11.053], [-9.139, 16.955, -11.032], [-6.7, 6.874, -10.578], [0.02, 2.482, -9.675], [-4.402, 6.532, -9.293], [-8.442, 10.893, -9.275], [-4.579, 10.844, -9.25], [-8.218, 15.082, -9.033], [-0.074, 6.552, -9.004], [-4.355, 12.995, -7.73], [-8.731, 12.935, -7.617], [-0.004, 8.804, -7.683], [-4.357, 8.692, -7.721], [0.013, 0.164, -7.842], [0.0, 4.34, -7.649], [-6.537, 13.075, -6.152], [-10.896, 13.075, -6.152], [-2.179, 8.716, -6.152], [-6.537, 8.716, -6.152], [2.179, 4.358, -6.152], [-2.179, 4.358, -6.152], [-6.537, 10.896, -4.608], [-6.537, 15.254, -4.608], [-2.179, 6.537, -4.608], [-2.179, 10.896, -4.608], [2.179, 2.179, -4.608], [2.179, 6.537, -4.608], [-4.358, 10.896, -3.064], [-8.716, 10.896, -3.064], [0.0, 6.537, -3.064], [-4.358, 6.537, -3.064], [-8.716, 15.254, -3.064], [0.0, 2.179, -3.064], [-4.358, 13.075, -1.532], [-8.716, 13.075, -1.532], [0.0, 8.716, -1.532], [-4.358, 8.716, -1.532], [0.0, 0.0, -1.532], [0.0, 4.358, -1.532], [-6.537, 13.075, 0.0], [-10.896, 13.075, 0.0], [-2.179, 8.716, 0.0], [-6.537, 8.716, 0.0], [2.179, 4.358, 0.0], [-2.179, 4.358, 0.0], [-6.537, 10.896, 1.544], [-6.537, 15.254, 1.544], [-2.179, 6.537, 1.544], [-2.179, 10.896, 1.544], [2.179, 2.179, 1.544], [2.179, 6.537, 1.544], [-4.358, 10.896, 3.088], [-8.716, 10.896, 3.088], [0.0, 6.537, 3.088], [-4.358, 6.537, 3.088], [-8.716, 15.254, 3.088], [0.0, 2.179, 3.088], [-4.358, 13.075, 4.62], [-8.716, 13.075, 4.62], [0.0, 8.716, 4.62], [-4.358, 8.716, 4.62], [0.0, 0.0, 4.62], [0.0, 4.358, 4.62], [-6.537, 13.075, 6.152], [-10.896, 13.075, 6.152], [-2.179, 8.716, 6.152], [-6.537, 8.716, 6.152], [2.179, 4.358, 6.152], [-2.179, 4.358, 6.152], [-6.573, 10.945, 7.705], [-6.57, 15.249, 7.653], [-2.123, 6.569, 7.731], [-2.153, 10.91, 7.714], [2.205, 2.114, 7.688], [2.111, 6.52, 7.744], [-8.682, 14.846, 9.198], [-4.36, 10.999, 9.201], [-8.824, 11.19, 9.216], [-4.325, 6.574, 9.276], [0.029, 2.077, 9.243], [-0.032, 6.302, 9.355], [3.93, 4.074, 10.293], [-3.598, 4.247, 10.392], [-8.852, 8.939, 10.565], [-9.006, 13.071, 11.435], [-6.382, 10.454, 11.432], [-1.45, 4.999, 11.54], [1.653, 3.122, 11.518], [-4.007, 7.54, 11.778], [-2.958, 10.866, 12.491], [-6.022, 13.629, 12.597], [-12.372, 12.398, 12.723], [2.401, 6.298, 12.772], [-0.482, 8.462, 12.828], [-7.912, 9.059, 13.073], [-10.49, 14.279, 13.2], [-2.347, 6.593, 13.37], [-4.985, 9.23, 13.35], [-0.032, 3.889, 13.379], [-7.707, 11.882, 13.348], [-7.705, 14.552, 14.244], [2.806, 4.007, 14.36], [0.308, 6.53, 14.507], [-2.434, 9.233, 14.58], [-5.071, 11.793, 14.579], [-4.106, 7.486, 14.816], [1.13, 2.317, 14.841], [-9.388, 12.814, 14.788], [-1.517, 4.932, 14.913], [-6.737, 10.163, 14.895], [-6.667, 7.584, 15.343], [-9.357, 10.217, 15.326], [-4.044, 4.979, 15.407], [-11.931, 12.874, 15.42], [-1.39, 2.354, 15.494], [-7.191, 12.427, 16.38], [0.734, 4.478, 16.467], [-9.767, 14.974, 16.418], [-1.889, 7.114, 16.479], [-4.52, 9.718, 16.49], [3.284, 4.461, 16.795], [0.671, 7.083, 16.839], [-1.94, 9.707, 16.865], [-4.576, 12.328, 16.843], [-7.202, 14.951, 16.696], [0.644, 1.807, 17.36], [-1.978, 4.429, 17.342], [-4.599, 7.063, 17.29], [-7.231, 9.684, 17.258], [-9.836, 12.276, 17.246], [2.351, 6.141, 18.355], [-0.263, 8.78, 18.348], [-2.886, 11.405, 18.322], [-5.521, 14.022, 18.276], [-8.103, 16.586, 18.309], [-0.301, 3.493, 18.785], [-2.935, 6.127, 18.78], [-5.562, 8.733, 18.778], [-8.164, 11.346, 18.731], [-10.749, 13.924, 18.754], [2.281, 3.444, 19.107], [-0.356, 6.078, 19.118], [-2.984, 8.702, 19.116], [-5.595, 11.31, 19.091], [-8.191, 13.91, 19.057], [0.085, 1.246, 20.317], [-2.551, 3.888, 20.338], [-5.177, 6.511, 20.341], [-7.79, 9.121, 20.318], [-10.371, 11.709, 20.316], [1.862, 5.666, 20.695], [-0.771, 8.296, 20.694], [-3.384, 10.908, 20.686], [-5.986, 13.502, 20.655], [-8.579, 16.101, 20.669], [0.17, 3.972, 21.113], [-2.462, 6.604, 21.121], [-5.074, 9.217, 21.12], [-7.672, 11.815, 21.091], [-10.271, 14.414, 21.095], [2.815, 3.973, 22.15], [0.175, 6.615, 22.169], [-2.441, 9.236, 22.195], [-5.051, 11.844, 22.188], [-7.64, 14.43, 22.178], [1.117, 2.279, 22.572], [-1.52, 4.921, 22.591], [-4.136, 7.545, 22.616], [-6.741, 10.15, 22.613], [-9.333, 12.741, 22.597], [-1.47, 2.339, 22.941], [-4.108, 4.975, 22.961], [-6.711, 7.579, 22.977], [-9.299, 10.168, 22.955], [-11.905, 12.774, 22.936], [0.712, 4.511, 24.131], [-1.915, 7.158, 24.186], [-4.523, 9.766, 24.187], [-7.118, 12.339, 24.212], [-9.74, 14.954, 24.158], [3.289, 4.465, 24.476], [0.661, 7.096, 24.498], [-1.972, 9.743, 24.561], [-4.541, 12.311, 24.56], [-7.153, 14.906, 24.525], [0.636, 1.786, 24.913], [-2.008, 4.449, 24.932], [-4.609, 7.051, 24.983], [-7.229, 9.655, 24.99], [-9.806, 12.253, 24.957], [2.346, 6.147, 25.955], [-0.246, 8.798, 25.978], [-2.909, 11.378, 26.134], [-5.473, 14.006, 26.027], [-8.095, 16.598, 25.937], [-0.311, 3.482, 26.364], [-2.913, 6.115, 26.504], [-5.523, 8.737, 26.442], [-8.173, 11.334, 26.559], [-10.763, 13.938, 26.463]]}, "structure_relaxed_in_r2scan": {"lattice_angstrom": [[4.358, 4.358, 0.0], [-13.075, 13.075, 0.0], [-2.835, -1.372, 41.699]], "species": ["Nb", "Nb", "Nb", "Nb", "Nb", "Nb", "Nb", "Nb", "Nb", "Nb", "Si", "Si", "Si", "Si", "Si", "Pt", "Pt", "Pt", "Pt", "Pt", "Pt", "Pt", "Pt", "Pt", "Pt", "Pt", "Al", "Al", "Al", "Al", "Al", "Al", "Al", "Sb", "Sb", "Sb", "Sb", "Sb", "Sb", "Ga", "Ga", "Ga", "Ga", "Ga", "Ga", "Sb", "Sb", "Sb", "Sb", "Sb", "Sb", "Al", "Al", "Al", "Al", "Al", "Al", "Sb", "Sb", "Sb", "Sb", "Sb", "Sb", "Ga", "Ga", "Ga", "Ga", "Ga", "Ga", "Sb", "Sb", "Sb", "Sb", "Sb", "Sb", "Al", "Al", "Al", "Al", "Al", "Al", "Sb", "Sb", "Sb", "Sb", "Sb", "Sb", "Ga", "Ga", "Ga", "Ga", "Ga", "Ga", "Sb", "Sb", "Sb", "Sb", "Sb", "Sb", "Al", "Al", "Al", "Al", "Al", "Al", "Sb", "Sb", "Sb", "Sb", "Sb", "Sb", "Ga", "Ga", "Ga", "Ga", "Sb", "Ga", "Sb", "Ga", "Sb", "Ga", "Sb", "Sb", "Sb", "Pt", "Pt", "Pt", "Pt", "Pt", "Pt", "Pt", "Pt", "Pt", "Pt", "Pt", "Si", "Si", "Si", "Si", "Si", "Nb", "Nb", "Nb", "Nb", "Nb", "Nb", "Nb", "Nb", "Nb", "Nb", "Si", "Si", "Si", "Si", "Si", "Pt", "Pt", "Pt", "Pt", "Pt", "Pt", "Pt", "Pt", "Pt", "Pt", "Si", "Si", "Si", "Si", "Si", "Nb", "Nb", "Nb", "Nb", "Nb", "Nb", "Nb", "Nb", "Nb", "Nb", "Si", "Si", "Si", "Si", "Si", "Pt", "Pt", "Pt", "Pt", "Pt", "Pt", "Pt", "Pt", "Pt", "Pt", "Si", "Si", "Si", "Si", "Si", "Nb", "Nb", "Nb", "Nb", "Nb", "Nb", "Nb", "Nb", "Nb", "Nb", "Si", "Si", "Si", "Si", "Si", "Pt", "Pt", "Pt", "Pt", "Pt", "Pt", "Pt", "Pt", "Pt", "Pt", "Si", "Si", "Si", "Si", "Si"], "cartesian_positions_angstrom": [[-12.307, 13.518, -14.992], [-1.918, 3.107, -14.962], [-7.139, 8.338, -14.895], [-9.709, 10.93, -14.932], [-4.46, 5.696, -14.898], [-2.303, 7.96, -13.675], [-10.112, 15.688, -13.818], [-4.88, 10.524, -13.686], [-7.602, 13.165, -13.737], [0.318, 5.276, -13.726], [-10.192, 13.059, -13.412], [-2.35, 5.195, -13.373], [-7.591, 10.52, -13.376], [0.371, 2.662, -13.369], [-4.833, 7.99, -13.176], [3.068, 5.406, -13.056], [-2.132, 10.587, -12.967], [-7.522, 15.786, -12.766], [0.306, 7.858, -12.74], [-4.987, 13.17, -12.697], [-6.592, 8.929, -11.951], [-3.789, 6.296, -11.862], [-11.719, 14.096, -11.852], [-1.262, 3.717, -11.857], [-8.991, 11.641, -11.756], [1.539, 3.811, -11.499], [-9.199, 14.178, -11.383], [-1.318, 6.395, -11.329], [-6.321, 11.463, -11.276], [-6.386, 14.412, -10.98], [1.542, 6.284, -11.066], [-9.136, 16.91, -11.084], [-6.69, 6.809, -10.594], [0.05, 2.479, -9.684], [-4.391, 6.532, -9.282], [-8.404, 10.894, -9.262], [-4.564, 10.883, -9.219], [-8.22, 15.124, -9.05], [-0.074, 6.535, -8.992], [-4.357, 13.03, -7.714], [-8.733, 12.97, -7.628], [0.002, 8.784, -7.673], [-4.356, 8.702, -7.717], [0.007, 0.195, -7.816], [-0.002, 4.31, -7.648], [-6.537, 13.075, -6.152], [-10.896, 13.075, -6.152], [-2.179, 8.716, -6.152], [-6.537, 8.716, -6.152], [2.179, 4.358, -6.152], [-2.179, 4.358, -6.152], [-6.537, 10.896, -4.608], [-6.537, 15.254, -4.608], [-2.179, 6.537, -4.608], [-2.179, 10.896, -4.608], [2.179, 2.179, -4.608], [2.179, 6.537, -4.608], [-4.358, 10.896, -3.064], [-8.716, 10.896, -3.064], [0.0, 6.537, -3.064], [-4.358, 6.537, -3.064], [-8.716, 15.254, -3.064], [0.0, 2.179, -3.064], [-4.358, 13.075, -1.532], [-8.716, 13.075, -1.532], [0.0, 8.716, -1.532], [-4.358, 8.716, -1.532], [0.0, 0.0, -1.532], [0.0, 4.358, -1.532], [-6.537, 13.075, 0.0], [-10.896, 13.075, 0.0], [-2.179, 8.716, 0.0], [-6.537, 8.716, 0.0], [2.179, 4.358, 0.0], [-2.179, 4.358, 0.0], [-6.537, 10.896, 1.544], [-6.537, 15.254, 1.544], [-2.179, 6.537, 1.544], [-2.179, 10.896, 1.544], [2.179, 2.179, 1.544], [2.179, 6.537, 1.544], [-4.358, 10.896, 3.088], [-8.716, 10.896, 3.088], [0.0, 6.537, 3.088], [-4.358, 6.537, 3.088], [-8.716, 15.254, 3.088], [0.0, 2.179, 3.088], [-4.358, 13.075, 4.62], [-8.716, 13.075, 4.62], [0.0, 8.716, 4.62], [-4.358, 8.716, 4.62], [0.0, 0.0, 4.62], [0.0, 4.358, 4.62], [-6.537, 13.075, 6.152], [-10.896, 13.075, 6.152], [-2.179, 8.716, 6.152], [-6.537, 8.716, 6.152], [2.179, 4.358, 6.152], [-2.179, 4.358, 6.152], [-6.587, 10.938, 7.685], [-6.549, 15.254, 7.654], [-2.116, 6.572, 7.729], [-2.141, 10.9, 7.718], [2.219, 2.11, 7.688], [2.094, 6.521, 7.746], [-8.663, 14.818, 9.196], [-4.389, 11.014, 9.181], [-8.806, 11.169, 9.252], [-4.318, 6.594, 9.289], [0.026, 2.002, 9.256], [-0.026, 6.278, 9.369], [3.889, 4.012, 10.316], [-3.577, 4.226, 10.366], [-8.917, 8.914, 10.595], [-9.039, 13.064, 11.413], [-6.353, 10.487, 11.451], [-1.458, 5.024, 11.571], [1.586, 3.102, 11.473], [-4.023, 7.499, 11.804], [-2.95, 10.86, 12.51], [-6.031, 13.638, 12.711], [-12.401, 12.387, 12.76], [2.392, 6.267, 12.774], [-0.461, 8.434, 12.792], [-7.913, 9.038, 13.034], [-10.492, 14.309, 13.157], [-2.339, 6.596, 13.375], [-4.982, 9.234, 13.364], [-0.002, 3.894, 13.4], [-7.76, 11.872, 13.34], [-7.749, 14.552, 14.307], [2.794, 3.99, 14.372], [0.292, 6.516, 14.518], [-2.446, 9.201, 14.586], [-5.105, 11.81, 14.6], [-4.107, 7.465, 14.825], [1.121, 2.292, 14.861], [-9.419, 12.832, 14.795], [-1.542, 4.915, 14.897], [-6.757, 10.171, 14.888], [-6.653, 7.571, 15.297], [-9.37, 10.26, 15.286], [-4.058, 4.965, 15.361], [-11.919, 12.866, 15.416], [-1.398, 2.349, 15.474], [-7.184, 12.431, 16.434], [0.72, 4.485, 16.479], [-9.778, 14.973, 16.45], [-1.885, 7.114, 16.502], [-4.522, 9.735, 16.498], [3.294, 4.476, 16.781], [0.682, 7.104, 16.823], [-1.914, 9.734, 16.837], [-4.548, 12.354, 16.821], [-7.168, 14.972, 16.716], [0.631, 1.816, 17.383], [-1.988, 4.434, 17.345], [-4.595, 7.07, 17.289], [-7.226, 9.687, 17.239], [-9.828, 12.284, 17.292], [2.375, 6.181, 18.349], [-0.245, 8.814, 18.357], [-2.847, 11.434, 18.312], [-5.464, 14.039, 18.302], [-8.081, 16.627, 18.323], [-0.312, 3.511, 18.795], [-2.941, 6.131, 18.789], [-5.563, 8.734, 18.783], [-8.147, 11.335, 18.745], [-10.749, 13.941, 18.771], [2.298, 3.478, 19.055], [-0.333, 6.101, 19.07], [-2.964, 8.724, 19.057], [-5.559, 11.324, 19.033], [-8.158, 13.936, 19.01], [0.078, 1.254, 20.378], [-2.551, 3.888, 20.403], [-5.169, 6.514, 20.42], [-7.781, 9.113, 20.408], [-10.384, 11.711, 20.385], [1.837, 5.657, 20.67], [-0.786, 8.28, 20.664], [-3.398, 10.889, 20.65], [-6.0, 13.486, 20.631], [-8.602, 16.09, 20.647], [0.178, 3.984, 21.081], [-2.444, 6.614, 21.078], [-5.057, 9.231, 21.085], [-7.663, 11.833, 21.038], [-10.268, 14.432, 21.06], [2.812, 3.988, 22.177], [0.173, 6.626, 22.209], [-2.436, 9.229, 22.216], [-5.043, 11.85, 22.229], [-7.645, 14.434, 22.209], [1.144, 2.318, 22.594], [-1.487, 4.959, 22.625], [-4.093, 7.577, 22.648], [-6.706, 10.192, 22.635], [-9.305, 12.781, 22.612], [-1.459, 2.367, 22.872], [-4.077, 4.998, 22.883], [-6.679, 7.59, 22.885], [-9.274, 10.205, 22.86], [-11.896, 12.805, 22.861], [0.699, 4.518, 24.197], [-1.922, 7.135, 24.268], [-4.525, 9.748, 24.236], [-7.139, 12.34, 24.283], [-9.763, 14.96, 24.207], [3.29, 4.496, 24.466], [0.667, 7.132, 24.502], [-1.939, 9.742, 24.52], [-4.54, 12.331, 24.53], [-7.138, 14.936, 24.494], [0.607, 1.792, 24.903], [-2.029, 4.43, 24.942], [-4.625, 7.037, 24.984], [-7.252, 9.644, 24.957], [-9.833, 12.262, 24.937], [2.338, 6.165, 25.969], [-0.252, 8.818, 26.023], [-2.887, 11.393, 26.047], [-5.471, 14.025, 26.004], [-8.099, 16.616, 25.9], [-0.328, 3.469, 26.392], [-2.956, 6.107, 26.553], [-5.563, 8.735, 26.443], [-8.187, 11.319, 26.574], [-10.781, 13.93, 26.492]]}}, {"contact_face": "(001)", "contact_strains_percent": [-1.3, -6.5], "area_angstrom2": 114.0, "formula": "Al31Ga24Nb30Pt35Sb49Si29", "electron_barrier_eV": 0.55, "hole_barrier_eV": 0.3, "interface_energy_J_per_m2": 1.02, "k_mesh": [4, 2, 1], "largest_force_eV_per_angstrom": 0.041, "relaxation_settled": true, "thickest_mixed_layer_angstrom": 1.7, "contact_atoms": 94, "contact_atoms_over_3.6_angstrom_from_the_semiconductors": 54, "structure_from_the_learned_potential": {"lattice_angstrom": [[4.358, 8.716, 0.0], [-8.716, 8.716, 0.0], [3.788, 0.627, 38.254]], "species": ["Nb", "Nb", "Nb", "Nb", "Nb", "Nb", "Nb", "Nb", "Nb", "Nb", "Si", "Si", "Si", "Si", "Si", "Pt", "Pt", "Pt", "Pt", "Pt", "Pt", "Pt", "Pt", "Al", "Al", "Al", "Al", "Sb", "Al", "Al", "Pt", "Al", "Sb", "Sb", "Sb", "Sb", "Sb", "Sb", "Ga", "Ga", "Ga", "Ga", "Ga", "Ga", "Sb", "Sb", "Sb", "Sb", "Sb", "Sb", "Al", "Al", "Al", "Al", "Al", "Al", "Sb", "Sb", "Sb", "Sb", "Sb", "Sb", "Ga", "Ga", "Ga", "Ga", "Ga", "Ga", "Sb", "Sb", "Sb", "Sb", "Sb", "Sb", "Al", "Al", "Al", "Al", "Al", "Al", "Sb", "Sb", "Sb", "Sb", "Sb", "Sb", "Ga", "Ga", "Ga", "Ga", "Ga", "Ga", "Sb", "Sb", "Sb", "Sb", "Sb", "Sb", "Al", "Al", "Al", "Al", "Al", "Al", "Sb", "Sb", "Sb", "Sb", "Sb", "Sb", "Ga", "Ga", "Ga", "Ga", "Ga", "Sb", "Ga", "Sb", "Sb", "Sb", "Sb", "Sb", "Al", "Al", "Al", "Al", "Pt", "Al", "Pt", "Pt", "Pt", "Pt", "Pt", "Al", "Si", "Si", "Si", "Si", "Nb", "Nb", "Nb", "Nb", "Nb", "Nb", "Nb", "Nb", "Nb", "Nb", "Si", "Si", "Si", "Si", "Si", "Pt", "Pt", "Pt", "Pt", "Pt", "Pt", "Pt", "Pt", "Pt", "Pt", "Si", "Si", "Si", "Si", "Si", "Nb", "Nb", "Nb", "Nb", "Nb", "Nb", "Nb", "Nb", "Nb", "Nb", "Si", "Si", "Si", "Si", "Si", "Pt", "Pt", "Pt", "Pt", "Pt", "Pt", "Pt", "Pt", "Pt", "Pt", "Si", "Si", "Si", "Si", "Si"], "cartesian_positions_angstrom": [[-2.641, 8.208, -15.197], [-0.884, 1.24, -15.208], [-4.338, 15.216, -14.977], [-1.692, 4.747, -15.012], [-3.447, 11.649, -14.838], [-6.394, 10.847, -13.877], [0.541, 9.096, -13.947], [-5.745, 7.422, -13.799], [-0.476, 12.37, -13.83], [1.295, 5.605, -13.653], [-2.438, 2.514, -13.501], [-3.445, 6.4, -13.408], [-4.191, 9.461, -13.345], [2.735, 7.822, -13.303], [-5.155, 13.296, -12.878], [-8.192, 8.842, -13.039], [-1.184, 7.037, -12.986], [-1.859, 9.862, -12.988], [-2.788, 13.793, -12.952], [-0.164, 3.055, -13.027], [-2.654, 4.537, -12.236], [-4.7, 11.206, -11.658], [2.396, 9.673, -11.638], [-3.95, 15.501, -11.684], [0.769, 7.671, -11.549], [-5.079, 5.663, -11.612], [0.237, 10.829, -11.554], [-6.134, 8.878, -11.303], [-2.294, 11.813, -11.609], [-7.093, 12.232, -11.324], [2.394, 5.902, -10.948], [-1.802, 6.312, -10.687], [-0.228, 2.135, -9.65], [-3.775, 10.966, -9.152], [-4.097, 6.486, -9.26], [-4.403, 15.277, -9.112], [-0.746, 10.92, -9.062], [0.358, 6.414, -9.099], [-4.361, 4.376, -7.67], [-4.351, 8.683, -7.724], [-4.319, 13.108, -7.664], [-0.001, 0.132, -7.791], [-0.071, 4.108, -7.761], [-0.01, 8.657, -7.67], [-2.179, 13.075, -6.152], [-6.537, 8.716, -6.152], [2.179, 4.358, -6.152], [2.179, 8.716, -6.152], [-2.179, 4.358, -6.152], [-2.179, 8.716, -6.152], [-2.179, 10.896, -4.608], [-6.537, 6.537, -4.608], [-6.537, 10.896, -4.608], [2.179, 6.537, -4.608], [-2.179, 2.179, -4.608], [-2.179, 6.537, -4.608], [0.0, 10.896, -3.064], [-4.358, 6.537, -3.064], [-4.358, 10.896, -3.064], [-4.358, 15.254, -3.064], [0.0, 2.179, -3.064], [0.0, 6.537, -3.064], [-4.358, 4.358, -1.532], [-4.358, 8.716, -1.532], [-4.358, 13.075, -1.532], [0.0, 0.0, -1.532], [0.0, 4.358, -1.532], [0.0, 8.716, -1.532], [-2.179, 13.075, 0.0], [-6.537, 8.716, 0.0], [2.179, 4.358, 0.0], [2.179, 8.716, 0.0], [-2.179, 4.358, 0.0], [-2.179, 8.716, 0.0], [-2.179, 10.896, 1.544], [-6.537, 6.537, 1.544], [-6.537, 10.896, 1.544], [2.179, 6.537, 1.544], [-2.179, 2.179, 1.544], [-2.179, 6.537, 1.544], [0.0, 10.896, 3.088], [-4.358, 6.537, 3.088], [-4.358, 10.896, 3.088], [-4.358, 15.254, 3.088], [0.0, 2.179, 3.088], [0.0, 6.537, 3.088], [-4.358, 4.358, 4.62], [-4.358, 8.716, 4.62], [-4.358, 13.075, 4.62], [0.0, 0.0, 4.62], [0.0, 4.358, 4.62], [0.0, 8.716, 4.62], [-2.179, 13.075, 6.152], [-6.537, 8.716, 6.152], [2.179, 4.358, 6.152], [2.179, 8.716, 6.152], [-2.179, 4.358, 6.152], [-2.179, 8.716, 6.152], [-2.06, 10.839, 7.698], [-6.547, 6.566, 7.716], [-6.482, 10.869, 7.764], [2.158, 6.55, 7.614], [-2.163, 2.219, 7.682], [-2.262, 6.526, 7.711], [-0.004, 6.525, 9.126], [-4.454, 15.557, 9.19], [-0.013, 2.276, 9.241], [-4.435, 6.463, 9.336], [0.085, 10.846, 9.313], [-4.188, 10.5, 9.243], [-0.962, 12.983, 10.587], [0.624, 8.584, 10.699], [3.288, 8.856, 10.748], [-4.151, 8.488, 11.094], [0.392, 4.468, 10.754], [-5.489, 13.468, 10.892], [-3.238, 12.028, 11.243], [-7.981, 10.001, 12.496], [-1.5, 8.17, 12.425], [-7.098, 6.651, 12.899], [-4.394, 5.01, 13.146], [0.951, 10.531, 13.211], [1.604, 7.585, 13.17], [-5.345, 9.176, 13.231], [-6.049, 12.045, 13.332], [0.194, 4.839, 13.265], [-5.351, 14.558, 13.303], [-3.011, 11.276, 13.68], [-0.406, 6.848, 14.545], [-1.258, 9.719, 14.606], [0.568, 2.846, 14.705], [-2.169, 13.442, 14.731], [-7.393, 8.599, 14.745], [-2.631, 5.95, 14.921], [-5.248, 16.407, 14.991], [-3.483, 9.094, 15.131], [-1.718, 2.434, 15.204], [-4.428, 12.966, 15.145], [-5.082, 7.09, 15.476], [1.942, 5.303, 15.563], [0.274, 12.204, 15.578], [1.302, 8.94, 15.643], [-5.546, 10.629, 15.605], [-0.965, 4.518, 16.678], [-2.71, 11.391, 16.704], [-3.592, 15.009, 16.78], [-8.879, 9.714, 16.861], [-1.874, 7.954, 16.887], [0.375, 6.746, 16.961], [-0.498, 10.216, 17.054], [-7.451, 11.959, 17.046], [-1.382, 13.687, 17.044], [-6.567, 8.496, 17.063], [-3.397, 5.68, 17.372], [2.74, 7.398, 17.455], [-4.229, 9.128, 17.552], [1.858, 10.948, 17.611], [-5.083, 12.686, 17.516], [-6.529, 10.37, 18.588], [1.291, 5.137, 18.602], [0.435, 8.585, 18.581], [-0.475, 12.098, 18.657], [-5.67, 6.843, 18.625], [2.73, 9.258, 19.064], [-2.514, 4.132, 19.008], [-3.377, 7.484, 19.083], [-4.198, 11.042, 19.018], [-5.103, 14.536, 19.049], [-8.076, 8.057, 19.282], [-0.233, 2.856, 19.3], [-1.107, 6.326, 19.245], [-1.978, 9.781, 19.346], [-2.838, 13.312, 19.298], [1.94, 7.187, 20.682], [1.04, 10.666, 20.642], [-4.184, 5.435, 20.735], [-5.03, 8.932, 20.652], [-5.879, 12.437, 20.669], [-7.294, 10.137, 20.872], [0.563, 4.978, 20.927], [-0.334, 8.358, 20.89], [-1.178, 11.966, 21.045], [-6.396, 6.645, 20.963], [-0.884, 0.749, 21.361], [-1.784, 4.244, 21.341], [-2.635, 7.695, 21.388], [-3.486, 11.259, 21.357], [-4.351, 14.702, 21.358], [-7.286, 8.268, 22.459], [0.542, 3.088, 22.356], [-0.356, 6.5, 22.549], [-1.2, 10.019, 22.413], [-2.021, 13.58, 22.672], [-5.258, 16.299, 22.934], [-1.82, 2.362, 22.888], [-2.695, 5.814, 22.954], [-3.546, 9.369, 22.888], [-4.379, 12.871, 22.96]]}, "structure_relaxed_in_r2scan": {"lattice_angstrom": [[4.358, 8.716, 0.0], [-8.716, 8.716, 0.0], [3.79, 0.608, 38.247]], "species": ["Nb", "Nb", "Nb", "Nb", "Nb", "Nb", "Nb", "Nb", "Nb", "Nb", "Si", "Si", "Si", "Si", "Si", "Pt", "Pt", "Pt", "Pt", "Pt", "Pt", "Pt", "Pt", "Al", "Al", "Al", "Al", "Sb", "Al", "Al", "Pt", "Al", "Sb", "Sb", "Sb", "Sb", "Sb", "Sb", "Ga", "Ga", "Ga", "Ga", "Ga", "Ga", "Sb", "Sb", "Sb", "Sb", "Sb", "Sb", "Al", "Al", "Al", "Al", "Al", "Al", "Sb", "Sb", "Sb", "Sb", "Sb", "Sb", "Ga", "Ga", "Ga", "Ga", "Ga", "Ga", "Sb", "Sb", "Sb", "Sb", "Sb", "Sb", "Al", "Al", "Al", "Al", "Al", "Al", "Sb", "Sb", "Sb", "Sb", "Sb", "Sb", "Ga", "Ga", "Ga", "Ga", "Ga", "Ga", "Sb", "Sb", "Sb", "Sb", "Sb", "Sb", "Al", "Al", "Al", "Al", "Al", "Al", "Sb", "Sb", "Sb", "Sb", "Sb", "Sb", "Ga", "Ga", "Ga", "Ga", "Ga", "Sb", "Ga", "Sb", "Sb", "Sb", "Sb", "Sb", "Al", "Al", "Al", "Al", "Pt", "Al", "Pt", "Pt", "Pt", "Pt", "Pt", "Al", "Si", "Si", "Si", "Si", "Nb", "Nb", "Nb", "Nb", "Nb", "Nb", "Nb", "Nb", "Nb", "Nb", "Si", "Si", "Si", "Si", "Si", "Pt", "Pt", "Pt", "Pt", "Pt", "Pt", "Pt", "Pt", "Pt", "Pt", "Si", "Si", "Si", "Si", "Si", "Nb", "Nb", "Nb", "Nb", "Nb", "Nb", "Nb", "Nb", "Nb", "Nb", "Si", "Si", "Si", "Si", "Si", "Pt", "Pt", "Pt", "Pt", "Pt", "Pt", "Pt", "Pt", "Pt", "Pt", "Si", "Si", "Si", "Si", "Si"], "cartesian_positions_angstrom": [[-2.636, 8.208, -15.171], [-0.887, 1.23, -15.175], [-4.355, 15.197, -14.978], [-1.699, 4.771, -15.004], [-3.453, 11.658, -14.953], [-6.398, 10.881, -13.817], [0.547, 9.086, -13.887], [-5.704, 7.457, -13.767], [-0.431, 12.385, -13.793], [1.342, 5.601, -13.626], [-2.441, 2.524, -13.486], [-3.425, 6.385, -13.417], [-4.186, 9.522, -13.412], [2.743, 7.865, -13.363], [-5.139, 13.329, -12.886], [-8.178, 8.838, -13.023], [-1.164, 7.023, -12.944], [-1.866, 9.925, -13.008], [-2.765, 13.799, -12.982], [-0.163, 3.102, -13.075], [-2.656, 4.543, -12.2], [-4.697, 11.228, -11.63], [2.442, 9.7, -11.62], [-3.962, 15.475, -11.689], [0.828, 7.641, -11.535], [-5.09, 5.67, -11.602], [0.241, 10.796, -11.548], [-6.126, 8.887, -11.281], [-2.29, 11.85, -11.583], [-7.102, 12.255, -11.329], [2.45, 5.881, -10.902], [-1.792, 6.291, -10.638], [-0.178, 2.092, -9.656], [-3.751, 10.947, -9.146], [-4.113, 6.467, -9.246], [-4.27, 15.27, -9.11], [-0.732, 10.899, -9.038], [0.379, 6.411, -9.093], [-4.364, 4.366, -7.652], [-4.348, 8.665, -7.72], [-4.327, 13.094, -7.659], [-0.006, 0.114, -7.777], [-0.062, 4.067, -7.76], [-0.012, 8.626, -7.644], [-2.179, 13.075, -6.152], [-6.537, 8.716, -6.152], [2.179, 4.358, -6.152], [2.179, 8.716, -6.152], [-2.179, 4.358, -6.152], [-2.179, 8.716, -6.152], [-2.179, 10.896, -4.608], [-6.537, 6.537, -4.608], [-6.537, 10.896, -4.608], [2.179, 6.537, -4.608], [-2.179, 2.179, -4.608], [-2.179, 6.537, -4.608], [0.0, 10.896, -3.064], [-4.358, 6.537, -3.064], [-4.358, 10.896, -3.064], [-4.358, 15.254, -3.064], [0.0, 2.179, -3.064], [0.0, 6.537, -3.064], [-4.358, 4.358, -1.532], [-4.358, 8.716, -1.532], [-4.358, 13.075, -1.532], [0.0, 0.0, -1.532], [0.0, 4.358, -1.532], [0.0, 8.716, -1.532], [-2.179, 13.075, 0.0], [-6.537, 8.716, 0.0], [2.179, 4.358, 0.0], [2.179, 8.716, 0.0], [-2.179, 4.358, 0.0], [-2.179, 8.716, 0.0], [-2.179, 10.896, 1.544], [-6.537, 6.537, 1.544], [-6.537, 10.896, 1.544], [2.179, 6.537, 1.544], [-2.179, 2.179, 1.544], [-2.179, 6.537, 1.544], [0.0, 10.896, 3.088], [-4.358, 6.537, 3.088], [-4.358, 10.896, 3.088], [-4.358, 15.254, 3.088], [0.0, 2.179, 3.088], [0.0, 6.537, 3.088], [-4.358, 4.358, 4.62], [-4.358, 8.716, 4.62], [-4.358, 13.075, 4.62], [0.0, 0.0, 4.62], [0.0, 4.358, 4.62], [0.0, 8.716, 4.62], [-2.179, 13.075, 6.152], [-6.537, 8.716, 6.152], [2.179, 4.358, 6.152], [2.179, 8.716, 6.152], [-2.179, 4.358, 6.152], [-2.179, 8.716, 6.152], [-2.093, 10.843, 7.692], [-6.534, 6.568, 7.717], [-6.496, 10.875, 7.76], [2.162, 6.548, 7.623], [-2.183, 2.222, 7.682], [-2.258, 6.533, 7.713], [-0.001, 6.553, 9.141], [-4.447, 15.604, 9.198], [-0.026, 2.313, 9.234], [-4.423, 6.454, 9.347], [0.058, 10.865, 9.303], [-4.224, 10.544, 9.245], [-0.981, 12.996, 10.619], [0.656, 8.634, 10.688], [3.278, 8.922, 10.704], [-4.252, 8.519, 11.046], [0.358, 4.506, 10.77], [-5.51, 13.54, 10.919], [-3.253, 12.033, 11.273], [-7.992, 9.984, 12.488], [-1.459, 8.133, 12.437], [-7.126, 6.664, 12.884], [-4.385, 5.044, 13.166], [0.911, 10.503, 13.214], [1.613, 7.56, 13.19], [-5.32, 9.097, 13.26], [-6.007, 12.01, 13.334], [0.184, 4.82, 13.297], [-5.351, 14.568, 13.328], [-2.963, 11.282, 13.685], [-0.381, 6.832, 14.573], [-1.274, 9.676, 14.618], [0.572, 2.807, 14.685], [-2.165, 13.464, 14.753], [-7.388, 8.617, 14.745], [-2.601, 5.905, 14.991], [-5.238, 16.396, 15.077], [-3.493, 9.108, 15.173], [-1.705, 2.426, 15.243], [-4.398, 12.92, 15.203], [-5.04, 7.079, 15.464], [1.982, 5.239, 15.575], [0.267, 12.171, 15.539], [1.312, 8.93, 15.601], [-5.559, 10.63, 15.586], [-0.964, 4.468, 16.738], [-2.69, 11.394, 16.744], [-3.59, 14.999, 16.788], [-8.876, 9.689, 16.865], [-1.88, 7.935, 16.892], [0.388, 6.727, 16.967], [-0.468, 10.198, 17.062], [-7.418, 11.945, 17.051], [-1.34, 13.691, 17.054], [-6.554, 8.49, 17.069], [-3.4, 5.656, 17.415], [2.711, 7.38, 17.473], [-4.234, 9.135, 17.552], [1.866, 10.939, 17.614], [-5.06, 12.68, 17.56], [-6.546, 10.343, 18.601], [1.289, 5.113, 18.603], [0.421, 8.563, 18.594], [-0.459, 12.072, 18.653], [-5.67, 6.842, 18.621], [2.704, 9.239, 19.084], [-2.526, 4.098, 19.06], [-3.392, 7.473, 19.111], [-4.232, 11.011, 19.06], [-5.122, 14.526, 19.08], [-8.097, 8.046, 19.273], [-0.242, 2.833, 19.288], [-1.129, 6.298, 19.258], [-1.986, 9.756, 19.318], [-2.836, 13.287, 19.27], [1.94, 7.166, 20.707], [1.067, 10.66, 20.689], [-4.158, 5.425, 20.739], [-5.025, 8.929, 20.675], [-5.884, 12.425, 20.678], [-7.306, 10.123, 20.878], [0.558, 4.959, 20.917], [-0.331, 8.35, 20.896], [-1.19, 11.934, 20.958], [-6.395, 6.634, 20.924], [-0.876, 0.724, 21.377], [-1.744, 4.244, 21.36], [-2.618, 7.713, 21.414], [-3.479, 11.251, 21.365], [-4.334, 14.696, 21.354], [-7.299, 8.244, 22.428], [0.56, 3.09, 22.366], [-0.371, 6.492, 22.54], [-1.209, 10.023, 22.401], [-2.032, 13.531, 22.57], [-5.242, 16.284, 22.953], [-1.773, 2.35, 22.902], [-2.671, 5.821, 22.956], [-3.54, 9.38, 22.907], [-4.37, 12.872, 22.932]]}}], "notes_on_the_results": {"notes": ["in 1 of its 3 cells the two crystals have mixed, so the interface isn't abrupt: the barrier there is that of the mixed layer found, and not of the contact's own crystal and face, and the interface energy includes the heat of that reaction, as far as this thin cell and short search let it go", "the search could add or remove atoms at the chemical potentials given, as if from a reservoir, and the interface energy includes what that gained; had the two crystals been their only source, with pure elements left over or the alloy's proportions shifted, the same cells would give 2.07 J/m², or less if those elements reacted in turn", "along (001) this ordered alloy is a stack of pure planes, and the search tried only three of each face's four endings, so which parent compound's layer meets the contact, and a surplus of up to a plane, may come from that limit or from only a slight preference"]}, "run_times": ["structure search with the learned potential PET-MAD, 4 runs (173 to 230 atoms): 999 to 1,284 s each on 16 vCPUs (AMD EPYC).", "r²SCAN relaxation in our DFT code (187 atoms): 495 s on 16 vCPUs (AMD EPYC).", "r²SCAN single point in our DFT code (187 atoms): 240 s on 60 vCPUs (AMD EPYC).", "r²SCAN relaxation in our DFT code, 2 runs (198 to 230 atoms): 190 to 283 s each on 60 vCPUs (AMD EPYC, Intel Xeon).", "r²SCAN single point in our DFT code, 2 runs (198 to 230 atoms): 116 to 175 s each on 60 vCPUs (AMD EPYC)."]}